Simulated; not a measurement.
{"formula": "RbNbCl6", "space_group": "C2/c", "property": "Bader charges", "method": {"name": "r²SCAN+rVV10, with Bader's analysis of the density", "program": "our DFT code", "known_error": "In our tests on over 100 crystals, our DFT code's and VASP's mean charges of an element differed by 0.01 e in the median, and by about 0.3 e at most, in perchlorates, where our DFT code's match a calculation with all the electrons."}, "notes": ["A Bader charge is not an oxidation state: in a salt it's usually smaller, and in an alloy it also counts how the atoms share the space.", "Our own script averages the atoms' charges, and gives any maximum of the density on a bond between two like atoms of a non-metal or metalloid to those atoms.", "The remaining notes are on the crystal's structure and ground state.", "The gap of a halide in r²SCAN+rVV10 is typically 25 to 35% too narrow, by our tests."], "values": {"mean_charges_e": {"Rb": 0.89, "Nb": 2.47, "Cl": -0.56}, "mean_basin_volumes_Å3": {"Rb": 27.6, "Nb": 10.7, "Cl": 29.1}}, "structure": {"cell": {"a": 11.845, "b": 6.134, "c": 11.961, "beta": 101.54}, "sites": [["Rb", "4e", 0, 0.0978, 0.25], ["Nb", "4c", 0.25, 0.25, 0], ["Cl", "8f", 0.0775, 0.4018, 0.8945], ["Cl", "8f", 0.1464, 0.0632, 0.535], ["Cl", "8f", 0.2141, 0.4133, 0.1686]], "relaxed_in": "r²SCAN+rVV10", "starting_structure": "a calculated one from the Materials Project"}, "ground_state": {"method": "r²SCAN+rVV10", "program": "our DFT code", "energy_above_hull_meV_per_atom": 0, "magnetic_order": "none"}, "run_times": {"this_property": ["Our DFT code, r²SCAN+rVV10 single point with Bader charges (16 atoms, 98 k-points): 29 s on 16 vCPUs (Intel Xeon)."]}}